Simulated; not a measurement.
{"formula": "Ca5Zn6", "space_group": "Cmmm", "property": "Bader charges", "method": {"name": "r²SCAN, with Bader's analysis of the density", "program": "our DFT code", "known_error": "In our tests on over 100 crystals, our DFT code's and VASP's mean charges of an element differed by 0.01 e in the median, and by about 0.3 e at most, in perchlorates, where our DFT code's match a calculation with all the electrons."}, "notes": ["Sites are numbered by element in the order of the structure's list, and are given only where an element's atoms differ by 0.05 e or more.", "A Bader charge is not an oxidation state: in a salt it's usually smaller, and in an alloy it also counts how the atoms share the space.", "Our own script averages the atoms' charges, and gives any maximum of the density on a bond between two like atoms of a non-metal or metalloid to those atoms.", "Electrons between the atoms, as in an electride, count as an atom's unless the density has a maximum there."], "values": {"mean_charges_e": {"Ca": 1.32, "Zn": -1.1}, "charges_of_unlike_sites_e": {"Ca1": 1.39, "Ca2": 1.3, "Ca3": 1.31, "Zn1": -1.3, "Zn2": -1.24, "Zn3": -0.77}, "mean_basin_volumes_Å3": {"Ca": 16.5, "Zn": 32.0}}, "structure": {"cell": {"a": 4.422, "b": 30.503, "c": 4.069}, "sites": [["Ca", "2a", 0, 0, 0], ["Ca", "4i", 0, 0.3838, 0], ["Ca", "4j", 0, 0.1947, 0.5], ["Zn", "4i", 0, 0.2727, 0], ["Zn", "4j", 0, 0.084, 0.5], ["Zn", "4j", 0, 0.4592, 0.5]], "relaxed_in": "r²SCAN", "starting_structure": "a calculated one from the Alexandria database"}, "ground_state": {"method": "r²SCAN", "program": "our DFT code", "energy_above_hull_meV_per_atom": 13, "magnetic_order": "none"}, "run_times": {"this_property": ["Our DFT code, r²SCAN single point with Bader charges (11 atoms, 336 k-points): 35 s on 4 vCPUs (AMD EPYC)."]}}